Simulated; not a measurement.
{"step": "SiCH3* + H* → CH4* + Si*", "face": "W(110)", "about": "Part of a network of reactions for the thermal atomic layer deposition of W on itself. The slab was cut from the crystal at rev-vdW-DF2's lattice (a = 3.172 Å), and is 6.7 Å thick, with its lowest 50% of atoms held. In rev-vdW-DF2's tests of this slab with Cl, CO and an adatom, a finer k-mesh than the energies' moved an energy of adsorption by up to 0.04 eV (2.1%), a wider cell (where the site was the same) by 0.010 eV (0.5%), and more held layers by 0.02 eV (0.8%), where the percentages are of those energies' mean size.", "method": "Plane-wave PAW DFT in our DFT code. rev-vdW-DF2 made the structures and vibrations, from starts that learned potentials proposed, and r²SCAN+rVV10, optB88-vdW and RPBE are single points on those structures. optB88-vdW is close kin to rev-vdW-DF2, so their agreement shows little, and RPBE has no dispersion, so it binds large fragments too weakly. A star marks what is adsorbed. Each fragment is alone in its cell on a clean face, where a film that grows is crowded and rough. Energies are electronic, with no zero-point energy unless they say so. The slab is W64, with its lowest 32 atoms held, in a cell of 1.14 nm² by 27.5 Å, with a dipole correction. Its k-mesh is 3×3 for structures and 3×3 for energies, which are extrapolated from a Gaussian smearing of 0.2 eV. Each energy had a search for lower electronic states. rev-vdW-DF2's also tested for a magnet, and the other methods have spin only where it found one. Wavenumbers are with the slab held still, so by the reduced mass the stretch of a bond to one of its atoms is too low, by up to about half where that atom is much the lighter. Reactants and products are each at their lowest found, and apart, from runs that aren't among those timed here. Atoms count as bonded within 1.22 times the sum of their covalent radii plus 0.1 Å, and hollows of different stacking aren't told apart.", "search": "The learned potential PET-MAD began 36 scans and 80 guesses with the bonds half made, and refined the lowest. Another learned potential climbed from 32 copies of the lowest tops. DFT tried 1 of the lowest paths, and a lower one may exist. Moves between sites and conformers are taken to be faster than the step. One calculator jumped between all these structures, which is the likely cause of any warning on its trajectory's energy.", "known_errors": ["Against 15 barriers of small molecules on Ru, Rh, Ir and NiAl, derived from measurements (three are those of functionals that match molecular beams, one of them RPBE), the mean absolute error was 0.41 eV (46% of the mean size) in rev-vdW-DF2, 0.50 (55%) in r²SCAN+rVV10, 0.35 (39%) in optB88-vdW and 0.16 (18%) in RPBE. On average rev-vdW-DF2 put the 7 from the gas 0.56 eV (77%) too low, the 5 splittings on the surface 0.29 eV (31%) too low and the 3 recombinations 0.28 eV (22%) too high. In rev-vdW-DF2, 29 differences between them of over 0.2 eV (0.87 on average) were 58% off, and 86% had the right sign. So rev-vdW-DF2 missed our pass mark (0.2 eV and 25%, with differences under 50% off and 85% right in sign). RPBE met it. Trends between faces are barely tested. No measured case had a halogen, a precursor or a large ligand, or was on Mo or a silicide.", "A random 162 steps were searched again on PET-MAD alone, about three times as hard and from another seed. In rev-vdW-DF2 its top was over 0.1 eV lower (about 14% of a typical barrier) in 24, and that much higher in 11. Only 10 of the lower ones were converged saddles that lead to the products, and those were at most 0.5 eV lower.", "As a test of the program alone, VASP made r²SCAN+rVV10 single points on the same structures for 1099 steps of smaller fragments without spin. Its barriers differed from our DFT code's by a mean 0.004 eV (0.6% of their mean size), and by at most 0.03."], "outcome": "On the lowest proposed path DFT couldn't converge this step's saddle, so the barrier is only an estimate, which may be too high or too low. The top is no stationary point: DFT relaxed it with its reacting coordinates held where PET-MAD's path was highest, and with springs on any other bond within the adsorbate that was about to part. ", "reaction_energy_eV": {"rev-vdW-DF2": 0.86, "r²SCAN+rVV10": 1.07, "optB88-vdW": 0.79, "RPBE": 0.78, "range": "0.29 eV, 33% of their mean size (0.28 eV without RPBE)", "signs": "agree"}, "in_rev-vdW-DF2": {"apart": {"SiCH3*": "Si to 4 W", "H*": "H to 3 W", "CH4*": "no bond to the slab", "Si*": "Si to 4 W"}, "at_the_top": {"bonds_to_the_slab_Å": {"C1–W(s)": [2.4, 2.48], "H3–W(s)": [2.0], "Si5–W(s)": [2.46, 2.46, 2.73, 2.89], "H6–W(s)": [1.82, 2.11]}, "own_bonds_Å": {"C1–H2": 1.1, "C1–H3": 1.17, "C1–H4": 1.1}, "bader_charge_e": -0.75, "bader_charges_e": {"C1": -0.35, "H2": 0.06, "H3": -0.05, "H4": 0.05, "Si5": -0.3, "H6": -0.16}, "work_function_eV": {"clean": 5.02, "with_it": 4.72}, "d_band_centre_of_the_bonded_atoms_when_clean_eV": 0.0, "largest_move_of_a_slab_atom_Å": 0.15, "wavenumbers_cm-1": "939i 83i 152 178 264 283 329 363 546 712 935 1223 1310 1471 1659 2214 2934 2995", "structure_Å": "C1 0.00 0.00 2.11; H2 0.46 -0.82 2.68; H3 -1.11 -0.36 2.02; H4 -0.12 0.86 2.78; Si5 3.31 -1.57 1.81; H6 0.88 0.97 1.45; W(s) -1.35 -0.19 0.04; W(s) 1.37 -0.21 0.15; W(s) 5.02 -2.77 0.06; W(s) 4.17 -0.13 0.01; W(s) 2.24 -2.85 0.01; W(s) 0.48 2.41 -0.03"}}, "run_times": ["a search for a fragment's poses with the learned potential PET-MAD (69 atoms): 109 s on 16 vCPUs (Intel Xeon).", "a search for a step's saddles with the learned potential PET-MAD (70 atoms): 3,649 s on 16 vCPUs (Intel Xeon).", "rev-vdW-DF2 search for a saddle and its ends in our DFT code, with the learned potential PET-MAD choosing the steps (70 atoms): 15,350 s on 16 vCPUs (Intel Xeon).", "rev-vdW-DF2 relaxation of a slab in our DFT code (64 atoms): 78 s on 16 vCPUs (Intel Xeon).", "rev-vdW-DF2 single point on a slab in our DFT code, with a search for lower electronic states, 3 runs (64 to 70 atoms): 57 to 432 s each on 16 vCPUs (AMD EPYC, Intel Xeon).", "r²SCAN+rVV10 single point on a slab in our DFT code, with a search for lower electronic states, 2 runs (64 to 70 atoms): 232 to 241 s each on 16 vCPUs (AMD EPYC, Intel Xeon).", "optB88-vdW single point on a slab in our DFT code, with a search for lower electronic states, 2 runs (64 to 70 atoms): 48 to 131 s each on 16 vCPUs (AMD EPYC, Intel Xeon).", "RPBE single point on a slab in our DFT code, with a search for lower electronic states, 2 runs (64 to 70 atoms): 53 to 58 s each on 16 vCPUs (AMD EPYC, Intel Xeon).", "searches for saddles and their ends with a learned potential, and not DFT (70 atoms): 11 s on one shared H100.", "rev-vdW-DF2 force constants of an adsorbate by finite differences in our DFT code (70 atoms): 1,959 s on 16 vCPUs (Intel Xeon)."]}